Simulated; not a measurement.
{"formula": "Tm2ZnS4", "space_group": "Pnma", "property": "an insulator's quasiparticle gap, as photoemission measures it", "method": {"name": "G₀W₀, starting from the crystal as relaxed in r²SCAN", "program": "dft", "settings": {"start": "PBE"}, "as_run": ["G₀W₀ from PBE, by the DFT code, on the structure that r²SCAN relaxed in the DFT code, with the screening's full dependence on frequency and without spin–orbit coupling or phonons."], "by_quantity": ["band gap, least direct gap: G₀W₀ from PBE"], "in_general": "One step of many-body perturbation theory corrects a starting functional's band edges for screened exchange and correlation. Excitons, phonons and spin–orbit coupling, which usually lower absorption edges, are left out. Started from r²SCAN it averaged 0.1 eV above 24 simple solids' measured gaps, and started from HSE06 0.3, scattering by 0.2. From r²SCAN, shallow filled d levels left gaps too narrow, by 1.4 eV in CuCl and 0.5 in ZnO, probably partly because our basis is incomplete. The DFT code calculates the quasiparticle levels. Our own scripts extrapolate them in plane waves and k-points, interpolate the corrections onto the crystal's denser bands, and for heavy atoms may estimate spin–orbit coupling from its effect in r²SCAN.", "caveats": ["One step of GW depends on its start. From PBE it usually leaves gaps too narrow, most with shallow filled d levels, or where it more than doubles PBE's gap.", "Our PAW files hold the 4f electrons of Tm in the core, as those of a trivalent ion, so its 4f moments and levels are left out unless a method treats that shell by name."]}, "notes": ["G₀W₀ from PBE, by the DFT code, on the structure that r²SCAN relaxed in the DFT code, with the screening's full dependence on frequency and without spin–orbit coupling or phonons.", "The 4f electrons of Tm are held in the core, so this is the gap between the other bands, and any 4f level inside it is missed. There is no harder PAW file with that core, so every run has the usual one for Tm."], "values": {"band_gap_by_G₀W₀_from_PBE_in_eV": 3.8, "least_direct_gap_by_G₀W₀_from_PBE_in_eV": 3.8, "excess_of_the_least_direct_gap_over_the_band_gap_by_G₀W₀_from_PBE_in_eV": 0}, "structure": {"cell": {"a": 13.311, "b": 7.748, "c": 6.253}, "sites": [["Tm", "4a", 0, 0, 0], ["Tm", "4c", 0.2345, 0.25, 0.4962], ["Zn", "4c", 0.4084, 0.25, 0.912], ["S", "4c", 0.0707, 0.25, 0.7442], ["S", "4c", 0.4099, 0.25, 0.2761], ["S", "8d", 0.1681, 0.5121, 0.2436]], "relaxed_in": "r²SCAN", "starting_structure": "a measured one from the Crystallography Open Database"}, "notes_on_the_results": {"notes": ["Band gap by G₀W₀: 3.80 eV, direct, at Γ.", "In PBE, G₀W₀'s two edge states lie 2.38 eV apart. With bare exact exchange in place of PBE's exchange and correlation they would lie 9.7 eV apart, so screening takes back 5.9 eV. The quasiparticles' weights Z are 0.77 at the top and 0.80 at the bottom.", "Convergence: 8 k-points, with the screening and the empty bands cut off at 100 eV, give an unconverged 3.57 eV. Extrapolating the mesh, from 4 and 8 points, changes that by +0.04 eV. Extrapolating the basis, by runs with harder PAW files and cutoffs of up to 260 eV on a coarser mesh, and by a remainder that is fitted to higher cutoffs in small cells, changes it by +0.19 eV. The numerical error is about ±0.06 eV, mostly from the basis."], "on_the_method": {"caveats": ["The numerical error is about ±0.06 eV, mostly from the basis."], "uncertainty_of_the_calculation": {"band gap": "0.06 eV"}}}, "run_times": {"this_calculation": ["G₀W₀@PBE quasiparticle energies with their ground state, 4 runs (28 atoms): from 5.2 min (2 k-points, 1,708 bands, 105 eV screening cutoff) to 35 min (2 k-points, 3,236 bands, 165 eV screening cutoff) on 16 vCPUs, summing to 66 min.", "G₀W₀@PBE quasiparticle energies with their ground state (28 atoms, 2 k-points, 1,580 bands, 100 eV screening cutoff): 23 min on 4 vCPUs (Intel Xeon).", "G₀W₀@PBE quasiparticle energies with their ground state (28 atoms, 2 k-points, 6,271 bands, 260 eV screening cutoff): 50 min on 60 vCPUs (AMD EPYC).", "r²SCAN single point with band energies (28 atoms, 18 k-points, bands at 2 k-points): 20 s on 4 vCPUs (Intel Xeon).", "Together these used 69 vCPU-hours."]}}